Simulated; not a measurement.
{"formula": "CaPO3F·2H2O", "space_group": "P-1", "property": "electric field gradients and quadrupole couplings", "method": {"name": "r²SCAN+rVV10", "program": "dft", "known_error": "In our tests on 74 crystals, 83 quadrupole couplings of various elements lay typically 10% from the measured ones, and within 25% four times in five, though small ones can be far off."}, "notes": ["The gradients are for atoms at rest. Vzz is the tensor's principal value of largest size. A coupling is the size of eQVzz/h, for the isotope's tabulated quadrupole moment Q (Stone, IAEA, INDC(NDS)-0833, 2021). A site's number counts its element's sites in the structure's order.", "Our tests had no ²H. Where water or a CH₃, NH₃ or NH₄ group turns, a measured coupling is an average, and can be far smaller.", "The remaining notes are on the crystal's structure and ground state.", "The gap in r²SCAN+rVV10 is typically 20 to 30% too narrow, by our tests."], "caution": "Some of these results are doubtful; see the notes after them.", "values": {"sites": {"Ca": {"Vzz_1e21_V_per_m2": 1.47, "asymmetry": 0.27, "isotope": "43Ca", "quadrupole_coupling_size_MHz": 1.45, "highest_NQR_line_MHz": 0.308}, "H1": {"Vzz_1e21_V_per_m2": 3.69, "asymmetry": 0.11, "isotope": "2H", "quadrupole_coupling_size_MHz": 0.255, "highest_NQR_line_MHz": 0.198}, "H2": {"Vzz_1e21_V_per_m2": 3.15, "asymmetry": 0.13, "isotope": "2H", "quadrupole_coupling_size_MHz": 0.218, "highest_NQR_line_MHz": 0.171}, "H3": {"Vzz_1e21_V_per_m2": 3.97, "asymmetry": 0.07, "isotope": "2H", "quadrupole_coupling_size_MHz": 0.274, "highest_NQR_line_MHz": 0.211}, "H4": {"Vzz_1e21_V_per_m2": 3.02, "asymmetry": 0.11, "isotope": "2H", "quadrupole_coupling_size_MHz": 0.209, "highest_NQR_line_MHz": 0.163}, "P": {"Vzz_1e21_V_per_m2": 8.16, "asymmetry": 0.15}, "O1": {"Vzz_1e21_V_per_m2": -13.4, "asymmetry": 0.83, "Vzz_axis": "at 89° to the line to its nearest atom, an H", "isotope": "17O", "quadrupole_coupling_size_MHz": 8.28, "highest_NQR_line_MHz": 2.25}, "O2": {"Vzz_1e21_V_per_m2": 8.21, "asymmetry": 0.16, "Vzz_axis": "towards a neighbouring P", "isotope": "17O", "quadrupole_coupling_size_MHz": 5.08, "highest_NQR_line_MHz": 1.52}, "O3": {"Vzz_1e21_V_per_m2": -12.3, "asymmetry": 0.98, "isotope": "17O", "quadrupole_coupling_size_MHz": 7.61, "highest_NQR_line_MHz": 2.02}, "O4": {"Vzz_1e21_V_per_m2": 8.5, "asymmetry": 0.21, "Vzz_axis": "towards a neighbouring P", "isotope": "17O", "quadrupole_coupling_size_MHz": 5.26, "highest_NQR_line_MHz": 1.57}, "O5": {"Vzz_1e21_V_per_m2": 8.02, "asymmetry": 0.1, "Vzz_axis": "towards a neighbouring P", "isotope": "17O", "quadrupole_coupling_size_MHz": 4.97, "highest_NQR_line_MHz": 1.49}, "F": {"Vzz_1e21_V_per_m2": 16.2, "asymmetry": 0.04}}}, "structure": {"cell": {"a": 5.702, "b": 5.96, "c": 8.252, "alpha": 109.26, "beta": 92.33, "gamma": 113.85}, "sites": [["Ca", "2i", 0.0251, 0.3282, 0.1493], ["H", "2i", 0.1129, 0.8656, 0.3668], ["H", "2i", 0.1937, 0.7764, 0.5101], ["H", "2i", 0.2255, 0.2943, 0.4785], ["H", "2i", 0.394, 0.2122, 0.3395], ["P", "2i", 0.4445, 0.1494, 0.8469], ["O", "2i", 0.0804, 0.7103, 0.3949], ["O", "2i", 0.2528, 0.1493, 0.967], ["O", "2i", 0.2238, 0.2152, 0.3549], ["O", "2i", 0.2692, 0.6963, 0.0671], ["O", "2i", 0.3601, 0.8678, 0.7162], ["F", "2i", 0.4128, 0.3066, 0.7306]], "relaxed_in": "r²SCAN+rVV10", "starting_structure": "a measured one from the Crystallography Open Database"}, "ground_state": {"method": "r²SCAN+rVV10", "program": "dft", "energy_above_hull_meV_per_atom": 27, "magnetic_order": "none"}, "notes_on_the_results": {"notes": ["By Löwdin's projections, O1's p orbital along the axis of Vzz holds 1.92 electrons, and the two across it 1.57 each on average; O3's p orbital along the axis of Vzz holds 1.90 electrons, and the two across it 1.58 each on average; O4's p orbital along the axis of Vzz holds 1.56 electrons, and the two across it 1.77 each on average. These counts move charge from anions to cations, so they compare only between sites with like neighbours, and to about 0.03 electron. In our tests such counts followed large changes of a gradient, but not always those of about 10%.", "Where the asymmetry is near 1, Vzz's sign and axis say little.", "The remaining notes are on the crystal's structure and ground state.", "Its volume ends 5% smaller than in the measured structure from which it began. The calculation leaves out thermal and zero-point expansion."]}, "run_times": {"this_property": ["r²SCAN+rVV10 single point with electric field gradients (24 atoms, 168 k-points): 12 s on 16 vCPUs (AMD EPYC).", "r²SCAN+rVV10 single point (24 atoms, 168 k-points): 22 s on 16 vCPUs (AMD EPYC).", "Together these used 9.1 vCPU-minutes."]}}